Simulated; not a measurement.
{"formula": "Ag2AlBSe4", "space_group": "I-4", "property": "effective masses", "method": {"name": "r²SCAN without spin–orbit coupling or phonons, as the bare bands' conductivity masses, averaged over each edge's carriers at 300 K", "program": "The DFT code and BoltzTraP2 26.3.1", "known_error": "In our tests against HSE06 with spin–orbit coupling, r²SCAN's mean masses were 8% off for the electrons of 12 semiconductors and 13% off for the holes of nine, which were mostly too light."}, "notes": ["A carrier's mass is the harmonic mean over directions.", "The distance to the next band is the least at one k-point, among the states within 0.1 eV of the edge.", "Coordinates of k are in the reciprocal axes of the conventional cell.", "The remaining notes are on the crystal's structure and ground state.", "r²SCAN puts Cu's and Ag's filled d levels too high, so such a compound's gap is typically 0.6 to 1.1 eV too narrow, and can close."], "values": {"electron_mass_mₑ": 0.17, "electron_masses_by_direction_mₑ": {"in the ab plane": 0.17, "along c": 0.16}, "electron_density_of_states_mass_mₑ": 0.16, "effective_density_of_conduction_states_at_300_K_per_cm3": 1.6e+18, "conduction_bottom_at": "Γ", "distance_to_the_next_conduction_band_eV": 0.64, "hole_mass_mₑ": 0.98, "hole_masses_by_direction_mₑ": {"in the ab plane": 0.81, "along c": 1.7}, "hole_density_of_states_mass_mₑ": 2.4, "effective_density_of_valence_states_at_300_K_per_cm3": 9.2e+19, "valence_top_at": "near k = (0.57, 0.02, 0)", "distance_to_the_next_valence_band_eV": 0.29}, "structure": {"cell": {"a": 5.868, "c": 10.149}, "sites": [["Ag", "2a", 0, 0, 0], ["Ag", "2c", 0, 0.5, 0.25], ["Al", "2b", 0, 0, 0.5], ["B", "2d", 0, 0.5, 0.75], ["Se", "8g", 0.1908, 0.2774, 0.635]], "relaxed_in": "r²SCAN", "starting_structure": "a calculated one from the Alexandria database"}, "ground_state": {"method": "r²SCAN", "program": "dft", "energy_above_hull_meV_per_atom": 37, "magnetic_order": "none"}, "run_times": {"this_property": ["r²SCAN single point with band energies, 3 runs (8 atoms, 4×4×4 k-mesh): from 6 s (bands at 1 k-point) to 20 s (bands at 88 k-points) on 4 vCPUs (AMD EPYC), summing to 33 s.", "r²SCAN single point with band energies, 4 runs (8 atoms, 4×4×4 k-mesh): from 10 s (bands at 266 k-points) to 21 s (bands at 291 k-points) on 16 vCPUs (AMD EPYC), summing to 53 s.", "BoltzTraP2, band interpolation and Boltzmann transport (8 atoms, 4 bands, 657 irreducible k-points): 27 s on 4 vCPUs (AMD EPYC).", "Together these used 18 vCPU-minutes."]}}